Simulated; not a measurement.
{"what": "Modifying a surface, as before an etch: added Br, on bare W(110)", "coverage": "1 Br atom in the cell, which is 1.2 per nm², or 1/12 for each (1×1) cell of the unreconstructed face", "series": "The coverage changes, through 1, 3, 4, 6, 9 and 12 in the cell.", "method": "Plane-wave PAW DFT in our DFT code, with a smooth cutoff centred on 570 eV, a shifted 4×4 mesh, a dipole correction, and Gaussian smearing of 0.2 eV, extrapolated to zero. Slabs and gases were relaxed in r²SCAN+rVV10. RPBE and rev-vdW-DF2 are single points on the r²SCAN+rVV10 structures and lattice, and of those only rev-vdW-DF2 has dispersion. The cell keeps the untreated lattice, so a modified layer can be strained. Energies have no zero-point, thermal or spin–orbit terms, and none is a barrier. Each slab's energy had a search for lower electronic states, spin-polarised ones included. Each gas is the lowest of a few shapes, in each functional's own lowest spin, which needn't be the measured ground state.", "starting_surface": "W₆₀, over 84.8 Å². The slab was cut from the bulk crystal, with 5 atomic layers. The lowest 2 are held at the bulk's places.", "search": "Basin hopping with short anneals, on the learned potentials PET-MAD-XS and PET-MAD-S (1.6), which have no spin, tried 6,236 structures, with the added atoms on the surface, in its bonds and beneath it. The lowest structures with other added elements were also tried here, first on a learned potential. The surface's own atoms could move, but none was added or lost. A structure didn't count if a molecule had come off, if two like added atoms had bonded, if one lay among the held atoms, or if it stood over 6 Å above the starting top. DFT calculated 1 of them and relaxed 1, with PET-MAD-S choosing the optimiser's steps. DFT ranked them without spin, apart from the few that had a search for lower states. The lowest in this cell needn't be the real surface's form, nor one that it can reach.", "known_errors": "This kind's check against measurements passed for structures, and missed for energies and levels. In r²SCAN+rVV10, 25 bond lengths of adatoms on metals, Si and Ge were off by a mean 1.3% (0.03 Å), and the commonest site was right in all 30 layers, though for I on Ni(100) the lowest structure was a rebuilt one, and not the measured overlayer. It overbound H, O, Cl and I on metals by a mean 12% of the bond to the free atom (0.41 eV in 14 cases, against a mark of 8%), and by 28% in the four with a halogen. On those 14, rev-vdW-DF2 erred by 12% and RPBE by 5%. They take the lowest calculated coverage, which can be below the measured one. In r²SCAN+rVV10, eight changes of a work function, ionisation energy or electron affinity were off by a mean 38% (0.51 eV, against a mark of 25%), and 11 of 12 measured signs were right. The largest error was 87% (2.6 eV), for O on diamond, where the search found a rebuilt layer that the real surface needn't have. Against nine measured enthalpies of reactions among main-group gases, the bare electronic energies were off by a mean 2% (0.16 eV) in r²SCAN+rVV10, 8% in RPBE, 5% in rev-vdW-DF2 and 2% in HSE06. Against four of tungsten's fluorides, which also lack spin–orbit coupling, r²SCAN+rVV10 overbound by a mean 7% (0.9 eV). Removal energies haven't been checked against measurements, and aren't etch rates. They can jump by several eV between coverages, with how well the hole heals. Of about 1,600 whose remaining atoms another calculation also reached, a fifth were over 10% lower with the rest in its lowest known form. RPBE's removal energies can be far below the others'. In one test each on Si, TiN and HfO₂, relaxing the slabs in RPBE at its own volume raised them by 1, 5 and 19% (up to 0.65 eV), which closed under a fifth of that difference. A second search, twice as hard and from another seed, ended over 0.05 eV a cell above or below the first in 3 of 78 plain overlayers, and in 33 of 76 rebuilt layers. Those 33 differed by a median 3% of the mean reaction energy (0.04 eV), and four by over 10%. On the same structures and one k-point, VASP differed from our DFT code by a mean 0.7% in both 173 reaction energies (0.01 eV) and 100 removal energies (0.03 eV).", "lowest_structure_in_r²SCAN+rVV10": "The added atoms lie on the surface, and break none of its back bonds.", "reaction_energies_eV (negative is downhill)": [{"reaction": "1/2 Br₂(g) → Br(surface)", "mean_from_the_starting_surface": {"r²SCAN+rVV10": -2.9, "RPBE": -2.15, "rev-vdW-DF2": -2.63}, "methods_on_its_sign": "they agree"}, {"reaction": "Br(g) → Br(surface)", "mean_from_the_starting_surface": {"r²SCAN+rVV10": -4.07, "RPBE": -3.27, "rev-vdW-DF2": -3.88}, "methods_on_its_sign": "they agree"}, {"reaction": "HBr(g) → Br(surface) + 1/2 H₂(g)", "mean_from_the_starting_surface": {"r²SCAN+rVV10": -2.38, "RPBE": -1.67, "rev-vdW-DF2": -2.19}, "methods_on_its_sign": "they agree"}], "taking_off_an_atom": {"about": "The energy to take one atom of the surface into the gas, alone or with ligands from within 5 Å. PET-MAD-S ranked up to 12 unlike atoms that have enough within that reach, mostly with only their own and the nearest others, and DFT relaxed what the easiest of those left behind. That had no further search, so each value is an upper bound on its reaction's energy in this cell. A lone atom was taken from a modified site. Bonds and moves are net changes, since a like atom can drop into the hole. Only these products were tried.", "from_this_surface": [{"leaves_as": "W(g)", "its_unpaired_electrons_in_r²SCAN+rVV10": 6, "energy_eV": {"r²SCAN+rVV10": 9.88, "RPBE": 9.01, "rev-vdW-DF2": 10.12}, "methods_on_the_sign": "they agree", "bonds_cut": {"W–W": 6, "W–Br": 1}, "net_bonds_gained_by_the_rest": {"W–Br": 1}, "atoms_tried": 2, "largest_move_of_the_rest_Å": 0.89}], "from_the_starting_surface": [{"leaves_as": "W(g)", "its_unpaired_electrons_in_r²SCAN+rVV10": 6, "energy_eV": {"r²SCAN+rVV10": 10.45, "RPBE": 9.5, "rev-vdW-DF2": 10.59}, "methods_on_the_sign": "they agree", "bonds_cut": {"W–W": 6}, "atoms_tried": 1, "largest_move_of_the_rest_Å": 0.06}]}, "the_modified_layer": {"about": "All in r²SCAN+rVV10, as means over each group. For the surface's own atoms, two numbers are the values before and after the modification. Bonds are judged by distance. A back bond joins two of the starting surface's atoms, other than H and terminal groups, and counts as broken once it's 25% longer or another atom has gone into it. ICOHP (more negative for a stronger covalent bond, and not a bond energy) and the bond order ICOBI come from our DFT code's own, still provisional projection, and compare only between bonds of the same elements. Bader's charges are left out where their basins are in doubt. Löwdin's depend on the projection, and show only trends.", "added_atoms": [{"atoms": "1 Br, bonded to 3 W", "height_over_those_Å": 2.07, "Bader_charge_e": -0.54, "Löwdin_charge_e": -0.1, "Br–W": {"length_Å": 2.684, "range_Å": [2.64, 2.71], "ICOHP_eV": -2.07, "ICOBI": 0.32}}], "lowest_and_highest_added_atom_over_the_starting_top_Å": [2.11, 2.11], "mean_distance_to_the_nearest_like_added_atom_Å": {"Br": 8.94}, "the_surface's_atoms": [{"atoms": "3 W, bonded to 1 Br of the added atoms", "rise_Å": 0.04, "Bader_charge_e": [-0.07, 0.08], "change_of_Löwdin_charge_e": 0.02, "back_bonds_an_atom": {"before": 6.0, "kept": 6.0}, "kept_back_bonds": {"to": "W", "length_Å": [2.717, 2.74], "ICOHP_eV": [-2.6, -2.45], "ICOBI": [0.621, 0.58]}}], "broken_back_bonds_in_the_cell": 0}, "levels_eV": {"work_function_before_and_after": {"r²SCAN+rVV10": [4.93, 4.66], "RPBE": [4.64, 4.4], "rev-vdW-DF2": [5.0, 4.74]}, "its_change": {"r²SCAN+rVV10": -0.27, "RPBE": -0.25, "rev-vdW-DF2": -0.26}}, "other_structures": {"others_that_r²SCAN+rVV10_relaxed_to_within_0.01_to_0.2_eV_a_cell": 0}, "structure": {"about": "Relaxed in r²SCAN+rVV10, in Cartesian Å, and without its 36 deepest atoms.", "cell": [[10.485, 0.0, 0.0], [-3.813, 8.088, 0.0], [0.0, 0.0, 28.0]], "added": ["Br 3.06 4.64 12.98"], "others": ["W 2.36 6.12 10.91", "W 4.80 4.70 10.91", "W 1.90 3.34 10.91", "W 6.69 0.67 10.88", "W 0.00 7.40 10.88", "W 4.31 1.97 10.87", "W 1.43 0.68 10.87", "W 7.14 3.37 10.87", "W -0.95 2.03 10.86", "W 7.62 6.07 10.86", "W 5.25 7.42 10.86", "W -0.49 4.72 10.86", "W 3.34 4.05 8.73", "W 3.81 6.73 8.73", "W 0.96 5.39 8.73", "W 2.86 1.35 8.72", "W 5.72 2.70 8.72", "W 1.43 8.09 8.71", "W -1.90 4.04 8.71", "W 6.67 8.09 8.71", "W 8.10 1.35 8.71", "W -1.43 6.74 8.71", "W 6.21 5.39 8.70", "W 0.47 2.68 8.70"]}, "run_times": ["r²SCAN+rVV10 relaxation of the starting surface in our DFT code, with other functionals' single points (60 atoms): 1,754 s on 16 vCPUs (AMD EPYC).", "r²SCAN+rVV10 relaxations of a gas in our DFT code, with other functionals' single points, 5 runs (1 to 2 atoms): 29 to 625 s each on 8 vCPUs (AMD EPYC).", "relaxations with the treatment undone, on the learned potential PET-MAD-S (1.6): 19 s on 32 vCPUs (AMD EPYC 9755).", "r²SCAN+rVV10 relaxations of the surfaces that products leave behind, in our DFT code, with other functionals' single points, 2 runs (59 to 60 atoms): 633 to 1,851 s each on 32 vCPUs (AMD EPYC, Intel Xeon).", "basin hopping on the learned potentials PET-MAD-XS and PET-MAD-S (1.6), 2 runs (61 atoms): 402 to 455 s each on 16 vCPUs (AMD EPYC, Intel Xeon).", "r²SCAN+rVV10 relaxations of a coverage's candidates in our DFT code, with other functionals' single points (61 atoms): 2,098 s on 32 vCPUs (AMD EPYC 9755).", "relaxations with a learned potential, and not DFT (61 atoms): 1 s on one shared H100."]}